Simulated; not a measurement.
{"formula": "Bi2ZnZrO6", "space_group": "R3", "property": "point defect", "of": {"defect": "Zr vacancy"}, "method": {"name": "HSE06 supercell at one k-point, with the atoms held where r²SCAN left them after a search in PBEsol, and corrected for its size", "program": "VASP 6.6.1, with our DFT code for the band gap and the permittivities, and pydefect 0.10.1 for the correction"}, "notes": ["Charges from +2 to −4 were calculated, in a supercell of 60 atoms whose images lie 10.0 Å apart. There, at one mean-value k-point, away from Γ, VASP relaxed 49 defect structures with PBEsol, and then, with r²SCAN, the best at each charge that the defect held. A relaxation stops, often at its first step in the second functional, once it is predicted to gain under 4 meV more in the first or 8 meV in the second, and that gain is counted. One that runs out of steps may have up to 50 meV left. The size correction (after Kumagai and Oba) uses a static permittivity of 26 to 39 by axis.", "At a charge of −2 or above, the vacancy's holes can bond the anions around it in many ways. So further starting structures brought those anions together, or moved one towards the empty site. The most promising new structures, if any, were also relaxed in r²SCAN, and count where it finds them clearly lower. A still lower one isn't ruled out.", "Each charge's spin was chosen at a k-point that splits degenerate levels, and in PBEsol unless another came close there, so a higher one may be the true one. Only the nearest neighbours are listed, so longer bonds may be left out.", "In such a compound of Bi, HSE06's gap may be too wide as well as too narrow, and the levels' depths err with it.", "The remaining notes are on the crystal's structure and ground state.", "With spin–orbit coupling a gap in r²SCAN is usually too narrow, so it needn't be nearer the real one than the gap without."], "caution": "Some of these results are doubtful; see the notes after them.", "values": {"host_band_gap_eV": 4.26, "stable_charges": null, "transition_levels": [{"charges": "+1/0", "above_valence_band_eV": null, "below_conduction_band_eV": null}, {"charges": "0/-4", "above_valence_band_eV": null, "below_conduction_band_eV": null}]}, "structure": {"cell": {"a": 5.761, "c": 14.417}, "sites": [["Bi", "3a", 0, 0, 0], ["Bi", "3a", 0, 0, 0.4999], ["Zn", "3a", 0, 0, 0.2215], ["Zr", "3a", 0, 0, 0.7154], ["O", "9b", 0.0991, 0.3549, 0.7763], ["O", "9b", 0.0974, 0.7345, 0.2766]], "relaxed_in": "r²SCAN", "starting_structure": "a calculated one from the Alexandria database"}, "ground_state": {"method": "r²SCAN", "program": "our DFT code", "energy_above_hull_meV_per_atom": 74, "magnetic_order": "none"}, "notes_on_the_results": {"notes": ["VASP then ran HSE06 on five of the defect's structures and on the perfect cell, with the atoms held. Those are the states that were stable in r²SCAN or might become so, and the hybrid hasn't tested any other charge. The valence-band top is the perfect cell's highest level, moved by r²SCAN's step from its k-point to the true top, and the gap of 4.3 eV is HSE06's by our DFT code. These values leave out spin–orbit coupling, which narrows the ground state's gap by 0.44 eV.", "As the Fermi level rises through the gap, the defect's charge seems to go from +1 to 0, then −4. (+1/0) isn't settled, and came out 1.15 eV above the valence-band top and 3.11 eV below the conduction-band bottom. (0/−4) isn't settled: at a charge of −2, a further hole may well be held like the one before it, but this method can't show by how much. The charge of 0 may not be stable at all, since the state at a charge of −2 may lie lower.", "Counting from the valence-band top, the study from r²SCAN's energies, in the same gap, has (+1/0) at 1.04 eV; (0/−4) unsettled at 1.28 eV.", "At a charge of −4, its 6 nearest O (at first 2.03 to 2.20 Å away) move by up to 0.2 Å outwards. At a charge of 0, with two unpaired electrons and 89% of the atoms' spin on two O, one O atom nearby moves 1.5 Å, and then has 1 O at 1.25 Å. At a charge of +1, with one unpaired electron and 92% of the atoms' spin on three O, one O atom nearby moves 1.9 Å, into the empty site, and then has 2 O at 1.35 to 1.37 Å.", "At a charge of 0, HSE06 leaves a force of 2.3 eV/Å, net of any in the perfect cell, on an atom, so that state might gain up to some tenths of an eV by relaxing.", "These further numbers aren't settled. By HSE06's own states, at +1, 0, −1, −3 and −4, (0/−4) lies 1.32 eV above the valence-band top.", "The study in r²SCAN has these doubts, which the hybrid hasn't tested. With the Fermi level at the valence-band top, Zn on Zr's site and a distant vacancy of Zn together cost 5.4 eV less, so there this vacancy may turn into such a pair.", "The remaining notes are on the crystal's structure and ground state.", "Without spin–orbit coupling, a wide gap in r²SCAN of an oxide of Bi is typically within about 10% of the measured edge of absorption."], "on_the_method": {"known_error": "This sort of defect wasn't checked systematically, but donors' levels deeper than 0.1 eV were 0.3 eV from measured ones on average, and anion vacancies' 0.5 eV."}}, "run_times": {"this_property": ["Our DFT code, r²SCAN single point (10 atoms, 4×4×4 k-mesh): 6 s on 4 vCPUs (AMD EPYC).", "Our DFT code, HSE06 single point with band energies (10 atoms, 50 k-points, bands at 2 k-points): 28 s on 16 vCPUs (Intel Xeon).", "Our DFT code, r²SCAN single point with band energies (10 atoms, 5×5×5 k-mesh, bands at 4 k-points): 9 s on 4 vCPUs (AMD EPYC).", "Our DFT code, r²SCAN DFPT Γ-point phonons, permittivity and Born charges with their ground state (10 atoms, 4×4×4 k-mesh, further k-points of its own for the field's response): 21 s on 16 vCPUs (AMD EPYC).", "pydefect, finite-size charge corrections, 53 runs: 2 to 5 s each on 4 vCPUs, summing to 2.3 min.", "Its runs, timed or not, include those on the perfect crystal, and the semilocal search for the defect's structures."]}}